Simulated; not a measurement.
{"formula": "CaYO2(O2)", "space_group": "Cm", "property": "lattice thermal conductivity", "of": {"temperature_K": 300}, "method": {"name": "harmonic phonons by finite displacements in r²SCAN", "program": "Our DFT code for the forces and phonopy 4.13 for the interpolation, with our own scripts for the force constants and sums", "known_error": "In our tests of r²SCAN, 11 of 136 crystals with a measured structure had an imaginary mode, and in 7 crystals whose lowest mode was at 20i to 73i cm⁻¹, VASP's lay within 9 cm⁻¹ of it."}, "notes": ["Wavevectors q are in the reciprocal axes of the conventional cell.", "The remaining notes are on the crystal's structure and ground state.", "Where the moments lie on non-metals, the gap in r²SCAN can be far narrower than a hybrid functional's.", "r²SCAN can choose the wrong magnetic order, or give one to a crystal that really has none."], "structure": {"cell": {"a": 6.779, "b": 3.711, "c": 6.678, "beta": 96.44}, "sites": [["Ca", "2a", 0, 0, 0], ["Y", "2a", 0.3694, 0, 0.4048], ["O", "2a", 0.0413, 0, 0.3717], ["O", "2a", 0.3343, 0, 0.0804], ["O", "2a", 0.598, 0, 0.7319], ["O", "2a", 0.7768, 0, 0.6678]], "relaxed_in": "r²SCAN", "starting_structure": "a calculated one from the Alexandria database"}, "values": {"conductivity_W_per_m_K": null}, "ground_state": {"method": "r²SCAN", "program": "our DFT code", "energy_above_hull_meV_per_atom": 104, "magnetic_order": "antiferromagnetic"}, "notes_on_the_results": {"notes": ["No conductivity was calculated, since the Boltzmann equation needs every phonon to be real.", "There are imaginary modes at 1 of the 6 wavevectors that were calculated. The lowest calculated mode is 33i cm⁻¹ at the zone-boundary point q = (1, 0, 0). It has 39% of its kinetic energy on O, 37% on Y and 24% on Ca, and moves the atoms mostly along b. O moves furthest. So the crystal would distort at 0 K, unless zero-point motion prevents it. Heat can make such a structure stable, which harmonic phonons can't show. The interpolation between the waves goes down to 50i cm⁻¹, which may be its own error."]}, "run_times": {"this_property": ["Our DFT code, r²SCAN single point, 97 runs (spin-polarised): from 17 s (12 atoms, 320 k-points) to 60 s (24 atoms, 160 k-points) on 16 vCPUs (AMD EPYC), summing to 61 min.", "Our DFT code, PBEsol single point (12 atoms, 54 k-points, spin-polarised): 12 s on 4 vCPUs (AMD EPYC).", "Our DFT code, PBEsol single point (12 atoms, 576 k-points, spin-polarised): 23 s on 16 vCPUs (AMD EPYC).", "Our DFT code, PBEsol relaxation (12 atoms, 252 k-points, spin-polarised, 8 steps): 53 s on 16 vCPUs (AMD EPYC).", "Our DFT code, PBEsol single point with band energies (12 atoms, 576 k-points, bands at 364 k-points, spin-polarised): 44 s on 16 vCPUs (AMD EPYC).", "phonopy, phonon spectrum and thermal properties from given force constants (6 atoms): 2 s on 4 vCPUs (AMD EPYC).", "phonopy, phonon density of states from given force constants (6 atoms): 3 s on 4 vCPUs (AMD EPYC).", "Together these used 17 vCPU-hours."]}}